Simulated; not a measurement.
{"formula": "BaAuScTe3", "space_group": "C2/m", "property": "electric field gradients and quadrupole couplings", "method": {"name": "r²SCAN+rVV10", "program": "dft", "known_error": "These runs use's own PAW data, which differ from the ground state's."}, "notes": ["The gradients are for atoms at rest. Vzz is the tensor's principal value of largest size. A coupling is the size of eQVzz/h, for the isotope's tabulated quadrupole moment Q (Stone, IAEA, INDC(NDS)-0833, 2021). A site's number counts its element's sites in the structure's order.", "Spin–orbit coupling is left out, which can move the gradients at and beside Au and Te. In our tests it moved some heavy elements' by next to nothing, and Bi's in Bi₂Se₃ by over half.", "The remaining notes are on the crystal's structure and ground state.", "Without spin–orbit coupling, a narrow gap in r²SCAN+rVV10 of a compound of Sb, Te, Hg or Tl can be too wide as well as too narrow.", "With spin–orbit coupling a gap in r²SCAN+rVV10 is usually too narrow, so it needn't be nearer the real one than the gap without."], "structure": {"cell": {"a": 19.419, "b": 4.341, "c": 8.9, "beta": 99.77}, "sites": [["Ba", "4i", 0.1303, 0, 0.5801], ["Au", "4i", 0.4542, 0, 0.7917], ["Sc", "4i", 0.1629, 0, 0.0885], ["Te", "2a", 0, 0, 0], ["Te", "2d", 0, 0.5, 0.5], ["Te", "4i", 0.3151, 0, 0.6833], ["Te", "4i", 0.3212, 0, 0.1223]], "relaxed_in": "r²SCAN+rVV10", "starting_structure": "a calculated one from the Open Quantum Materials Database"}, "values": {"sites": {"Ba": {"Vzz_1e21_V_per_m2": 4.38, "asymmetry": 0.55, "isotope": "137Ba", "quadrupole_coupling_size_MHz": 25.0, "highest_NQR_line_MHz": 13.1}, "Au": {"Vzz_1e21_V_per_m2": 7.95, "asymmetry": 0.5, "Vzz_axis": "along b", "isotope": "197Au", "quadrupole_coupling_size_MHz": 105, "highest_NQR_line_MHz": 54.7}, "Sc": {"Vzz_1e21_V_per_m2": 1.76, "asymmetry": 0.24, "isotope": "45Sc", "quadrupole_coupling_size_MHz": 9.38, "highest_NQR_line_MHz": 2.0}, "Te1": {"Vzz_1e21_V_per_m2": -30.3, "asymmetry": 0.03}, "Te2": {"Vzz_1e21_V_per_m2": 46.0, "asymmetry": 0.05}, "Te3": {"Vzz_1e21_V_per_m2": 25.1, "asymmetry": 0.41}, "Te4": {"Vzz_1e21_V_per_m2": -5.44, "asymmetry": 0.18}}}, "ground_state": {"method": "r²SCAN+rVV10", "program": "dft", "energy_above_hull_meV_per_atom": 104, "magnetic_order": "none"}, "notes_on_the_results": {"notes": ["By Löwdin's projections in the DFT code, Au's d orbitals hold 9.79 electrons, and dxy + dx²−y² − (dxz + dyz)/2 − dz² is −0.01, with z along the axis of Vzz. These counts move charge from anions to cations, so they compare only between sites with like neighbours, and to about 0.03 electron. A positive imbalance makes Vzz more positive, but uneven p orbitals, which aren't counted, often outweigh it.", "The gradient at Au is less sure than the known error says. Those of linear gold(I) were 11 to 38% too small, and those of square-planar gold(III) up to 1.9 mm/s off, most of all where the measured one is near zero."]}, "run_times": {"this_property": ["r²SCAN+rVV10 single point with electric field gradients (12 atoms, 120 k-points): 73 s on 4 vCPUs (Intel Xeon).", "r²SCAN+rVV10 single point (12 atoms, 120 k-points): 26 s on 16 vCPUs (Intel Xeon).", "Together these used 12 vCPU-minutes."]}}